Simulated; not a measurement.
{"formula": "ZrTi2Mn", "space_group": "Immm", "property": "orbital make-up of the electronic states", "method": {"name": "r²SCAN, with Löwdin's projections of the states", "program": "our DFT code", "known_error": "In our tests on 61 crystals, our DFT code and VASP agreed within 0.05 eV on a centre and 1 point on a share nine times in ten, but another choice of orbitals often changes a share by 10 to 60% of itself, and typically moves a centre by 0.1 eV, or by 0.3 for an early metal's d and 0.7 for a metal's p."}, "notes": ["Our DFT code projects the states on free atoms' orbitals, made orthogonal by Löwdin's method, and our own script averages over energy, so counts and shares are approximate.", "A shell's centre is the mean energy of the middle 80% of its filled states, over all its element's atoms, and its marks are the means around their 10% and 90% points. Its count includes its share of the bonds, so a formally empty shell has one too.", "Energies are from the Fermi level, and states are counted down to −12 eV, or −17 for Zr 4d and Ti 3d. A shell may have gaps between its marks, so its centre is a mean and needn't be a level. Weight in a distant band can pull a mark far out, and the centre too.", "Densities of states are of both spins, and are converged to about 5%, except beside narrow peaks and in dips. Those at the Fermi level are averaged over about 0.1 eV, so beside a steep edge they take in its tail.", "The rest of the states lies in shells that aren't named, such as most elements' outer s, or in no orbital, as between the atoms. Most metals' empty p shells aren't projected on, so their neighbours' counts and shares take in part of that weight."], "structure": {"cell": {"a": 3.104, "b": 4.63, "c": 9.32}, "sites": [["Zr", "2a", 0, 0, 0], ["Ti", "4j", 0.5, 0, 0.29], ["Mn", "2c", 0.5, 0.5, 0]], "relaxed_in": "r²SCAN", "starting_structure": "a calculated one from the Alexandria database"}, "values": {"filled_shells": {"Zr 4d": {"electrons_per_atom": 3.2, "centre_eV": -1.82, "lower_mark_eV": -3.2, "upper_mark_eV": -0.6}, "Ti 3d": {"electrons_per_atom": 2.9, "centre_eV": -1.44, "lower_mark_eV": -2.8, "upper_mark_eV": -0.4}, "Mn 3d": {"electrons_per_atom": 6.0, "centre_eV": -1.39, "lower_mark_eV": -2.5, "upper_mark_eV": -0.6}}, "states_at_the_fermi_level_per_eV_per_atom": 0.63, "mean_states_per_eV_per_atom_in_ranges_from_the_fermi_level": {"−1.5 to 0 eV": 1.54, "−0.3 to 0 eV": 0.68, "0 to 0.3 eV": 0.79, "0 to 1.5 eV": 1.08}, "shares_at_the_fermi_level_percent": {"Ti 3d": 57, "Zr 4d": 15, "Mn 3d": 11, "the rest": 17}, "states_at_the_fermi_level_per_eV_per_atom_of_its_element": {"Zr 4d": 0.37, "Ti 3d": 0.72, "Mn 3d": 0.29}}, "ground_state": {"method": "r²SCAN", "program": "our DFT code", "energy_above_hull_meV_per_atom": 54, "magnetic_order": "none"}, "notes_on_the_results": {"notes": ["Within 1.5 eV of the Fermi level the density of states, per eV and atom and averaged over about 0.1 eV, is highest (2.55) at −1.15 eV. It stays above half of that from −1.58 to −0.53 eV, which reaches beyond those 1.5 eV. Within 1.5 eV of the Fermi level it is lowest (0.62) at −0.05 eV."]}, "run_times": {"this_property": ["Our DFT code, r²SCAN single point with density of states (4 atoms, 12×12×12 k-mesh, 22×22×22 k-mesh for the density of states): 17 s on 16 vCPUs (AMD EPYC)."]}}